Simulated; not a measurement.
{"formula": "MgZn3S4", "space_group": "P-43m", "property": "point defect", "of": {"defect": "S on Zn's site"}, "method": {"name": "r²SCAN supercell at one k-point, searched from several starting structures in PBEsol, corrected for its size, and set against HSE06's band edges", "program": "VASP 6.6.1, with our DFT code for the band edges and the permittivity, and pydefect 0.10.1 for the correction", "known_error": "This sort of defect wasn't checked systematically, but donors' levels deeper than 0.1 eV were 0.4 eV from measured ones on average, and anion vacancies' 0.6 eV; formation energies were 0.5 eV off for Schottky and Frenkel pairs, nearly all in halides, and a like calculation of neutral oxygen vacancies was 0.8 eV off."}, "notes": ["The remaining notes are on the crystal's structure and ground state.", "The gap in r²SCAN is typically 20 to 30% too narrow, by our tests."], "caution": "Some of these results are doubtful; see the notes after them.", "values": {"host_band_gap_eV": 3.57, "stable_charges": [2, 1, 0, -1, -2], "transition_levels": [{"charges": "+2/+1", "above_valence_band_eV": 0.24, "below_conduction_band_eV": 3.33}, {"charges": "+1/0", "above_valence_band_eV": 0.9, "below_conduction_band_eV": 2.67}, {"charges": "0/-1", "above_valence_band_eV": 2.04, "below_conduction_band_eV": 1.53}, {"charges": "-1/-2", "above_valence_band_eV": 2.44, "below_conduction_band_eV": 1.13}], "formation_energy_with_fermi_level_at_valence_band_top_eV": {"+3": 1.45, "+2": 1.12, "+1": 1.36, "0": 2.27, "-1": 4.31, "-2": 6.75}, "formation_energy_with_fermi_level_in_mid_gap_eV": 2.27, "growth_for_these_energies": {"favours_the_defect": "most", "chemical_potentials_from_elements_at_0_K_eV": {"S": 0.0, "Zn": -1.96}, "in_equilibrium_with": ["the phases into which the crystal would decompose, in its place", "elemental S", "solid ZnS from the Materials Project"]}, "opposite_growth": {"chemical_potentials_from_elements_at_0_K_eV": {"S": -1.96, "Zn": 0.0}, "in_equilibrium_with": ["the phases into which the crystal would decompose, in its place", "elemental Zn", "solid ZnS from the Materials Project"], "adds_to_formation_energy_eV": 3.93}, "unpaired_electrons": {"+2": 0, "+1": 1, "0": 0, "-1": 1, "-2": 0}, "capture_of_a_carrier": {"charge_before": -1, "captures": "hole", "zero_phonon_line_eV": 2.04, "relaxation_energy_eV": 0.93, "mean_phonon_energy_meV": null, "huang_rhys_factor": null, "classical_barrier_to_nonradiative_capture_eV": null, "emission_peak_if_radiative_eV": 1.11, "emission_width_at_300_K_eV": 0.53}}, "structure": {"cell": {"a": 5.458}, "sites": [["Mg", "1a", 0, 0, 0], ["Zn", "3c", 0, 0.5, 0.5], ["S", "4e", 0.2562, 0.2562, 0.2562]], "relaxed_in": "r²SCAN", "starting_structure": "a calculated one from the Materials Project"}, "ground_state": {"method": "r²SCAN", "program": "our DFT code", "energy_above_hull_meV_per_atom": 19, "magnetic_order": "none"}, "notes_on_the_results": {"notes": ["Charges from +4 to −2 were calculated, in a supercell of 48 atoms whose images lie 9.5 Å apart. There, at one mean-value k-point, away from Γ, VASP relaxed 21 defect structures with PBEsol, and then, with r²SCAN, the best at each charge that the defect held. A relaxation stops, often at its first step in the second functional, once it is predicted to gain under 4 meV more in the first or 8 meV in the second, and that gain is counted. One that runs out of steps may have up to 50 meV left. The size correction (after Kumagai and Oba) uses a static permittivity of 8.0.", "Aligned by the mean electrostatic potential, HSE06's valence-band top lies 0.46 eV below r²SCAN's, and its conduction-band bottom 0.17 eV above r²SCAN's, whose gap is 2.94 eV with the supercell's settings. Unless it is said below, a deep level stays put while those edges move, so its depth changes by that edge's shift.", "At a charge of +2, it has 2 S at 2.11 to 2.14 Å, where Zn had 4 S at 2.34 Å (of which 2 S are now 2.62 to 2.69 Å away). At a charge of +1, with one unpaired electron and 78% of the atoms' spin on three S, it has 2 S at 2.12 Å, where Zn had 4 S at 2.34 Å (of which 2 S are now 2.86 to 2.90 Å away), and lies 0.5 Å off the site. At a charge of 0, it has 2 S at 2.17 to 2.21 Å, where Zn had 4 S at 2.34 Å (of which 2 S are now 2.70 to 3.28 Å away), and lies 0.9 Å off the site. At a charge of −1, with one unpaired electron and 52% of the atoms' spin on one S, it has 1 S at 2.10 Å, where Zn had 4 S at 2.34 Å (of which 3 S are now 2.77 to 3.33 Å away), and lies 1.2 Å off the site. At a charge of −2, it has 1 S at 2.15 Å and 1 Mg at 2.49 Å, where Zn had 4 S at 2.34 Å (of which 3 S are now 2.72 to 3.41 Å away), and lies 1.5 Å off the site, and one S atom has moved 0.8 Å away from the defect's site.", "These energies put the crystal 19 meV per atom above its competing phases of other formulas, which is within the functional's error, so it is taken as level with them, which narrows the chemical potentials' range or fixes them.", "At a charge of −1 the defect can capture a hole from the valence-band top, which frees 2.04 eV. The atoms then rearrange, by 12.3 amu^½ Å in mass-weighted distance, and give 0.93 eV to phonons, so the emission peaks at 1.11 eV. Of that relaxation, 0.13 eV is the correction for the cell's size, mostly for the ions' polarisation beyond it. The motion and its forces are only those within the cell. An atom moves by 1.5 Å or more, so that distance is too long if a like site lies nearer. By the forces that set off that motion, the phonons' mean energy is 17 meV, and so the Huang–Rhys factor is 54. That makes the band 0.30 eV wide at half its height in the cold, and 0.53 eV at 300 K. The two states' parabolas cross 0.33 eV up, which is the classical barrier to capture without light. Any error in HSE06's gap passes into these energies. One pair of parabolas doesn't describe so long a move, so the phonons' energy, the Huang–Rhys factor and the barrier can't be trusted. In our tests in GaN, this method's emission peaks were 0.15 to 0.9 eV too low.", "That near the valence-band top, and at so high a charge, (+2/+1) may not lie in the gap at all, given the error of the correction for the cell's size.", "With the Fermi level at the valence-band top, the formation energy is 2.58 eV at a charge of +4. By these runs that charge is never stable, and in a larger cell the defect may not keep it.", "With the Fermi level less than 0.20 eV below the conduction-band bottom its energy is below zero, so it would form until it had pushed the Fermi level back.", "At a charge of +3, where it isn't stable, the last carriers may be the band's own, which only so small a cell holds near the defect. The size correction reaches 2.2 eV, so the energy at a charge of +3 is less sure. The level (+2/+1) lies inside r²SCAN's own valence band, and would leave the gap if it moved with that edge to HSE06's. Only the nearest neighbours are listed, so longer bonds may be left out. HSE06 often makes so wide a gap too narrow, by a few tenths of an eV or, in the widest, by over 2 eV, so levels may lie further from one edge or both than is given, and one just inside the true gap may be missed. The edges' error also passes into the formation energies of charged states, and of those with a shallow or localised carrier."]}, "run_times": {"this_property": ["Our DFT code, r²SCAN single point (8 atoms, 54 k-points): 6 s on 4 vCPUs (AMD EPYC).", "Our DFT code, HSE06 single point with band energies (8 atoms, 54 k-points, bands at 1 k-point): 13 s on 16 vCPUs (AMD EPYC).", "Our DFT code, r²SCAN single point with band energies (8 atoms, 108 k-points, bands at 4 k-points): 4 s on 4 vCPUs (AMD EPYC).", "Our DFT code, r²SCAN DFPT Γ-point phonons, permittivity and Born charges with their ground state (8 atoms, 5×5×5 k-mesh, further k-points of its own for the field's response): 27 s on 16 vCPUs (Intel Xeon).", "pydefect, finite-size charge corrections, 24 runs: 2 to 3 s each on 4 vCPUs (Intel Xeon), summing to 55 s.", "Its runs, timed or not, include those on the perfect crystal, and any on an element, but not those behind its hull of competing phases."]}}